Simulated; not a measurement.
{"formula": "Th2IrAs2", "space_group": "P6_3/mmc", "property": "relaxed structure and formation energy", "method": {"name": "r²SCAN", "program": "our DFT code", "known_error": "On compounds other than oxides and halides in our tests, it missed measured formation enthalpies by 0.06 eV per atom and volumes by 1.6% on average. Its competing phases and elements may have used any of our builds. Put on one zero, their energies agreed within 0.13 meV per atom in nine of ten, but about one magnetic run in fifty ended in another state."}, "notes": ["A learned potential took the relaxation's first steps, and DFT finished it. No distortion of lower symmetry was looked for, except any that an order of spins or orbitals brings, so the crystal may be unstable against one.", "The values with spin–orbit coupling rest on a further run, with no atom moved. All the others leave it out. In our tests on ThN and ThTe, the coupling raised the formation energy by 0.01 eV per atom in our DFT code, but by 0.06 and 0.03 in VASP.", "The hull is built from a list of measured and predicted phases of these elements, in the same method. Most of those were relaxed by a learned potential and then loosely by DFT, which in a few left the potential's cell as it was.", "In our tests the cohesive energies of 22 transition metals missed by 0.4 eV per atom on average, and a compound carries its elements' errors in proportion.", "In our tests the cohesive energies of Th to Cm missed by up to 1 eV per atom.", "The states at the Fermi level are averaged over about 0.1 eV.", "A label such as As1 counts that element's sites, in the structure's order.", "The formation energy is relative to fcc Th, fcc Ir and black As (not its usual form).", "Our list of phases has no other structure of this formula, so none was compared.", "Thorium has no stable isotope, so this crystal is radioactive."], "structure": {"cell": {"a": 4.288, "c": 14.918}, "sites": [["Th", "4f", "1/3", "2/3", 0.6204], ["Ir", "2b", 0, 0, 0.25], ["As", "2a", 0, 0, 0], ["As", "2c", "1/3", "2/3", 0.25]], "relaxed_in": "r²SCAN", "before_relaxation": {"source": "a calculated one from the Alexandria database", "space_group": "P6_3/mmc", "cell": {"a": 4.315, "c": 14.814}, "sites": [["Th", "4f", "1/3", "2/3", 0.62], ["Ir", "2b", 0, 0, 0.25], ["As", "2a", 0, 0, 0], ["As", "2c", "1/3", "2/3", 0.25]]}}, "values": {"formation_energy_eV_per_atom": -1.377, "energy_above_hull_meV_per_atom": 0, "cohesive_energy_eV_per_atom": 6.33, "band_gap_eV": 0.0, "states_at_fermi_level_per_eV_per_atom": 0.62, "unenhanced_sommerfeld_coefficient_mJ_per_K2_per_mol_of_atoms": 1.45, "density_g_per_cm3": 11.27, "volume_Å3_per_atom": 23.76, "magnetic_order": "none", "formation_energy_with_spin_orbit_eV_per_atom": -1.375, "band_gap_with_spin_orbit_eV": 0.0, "states_at_fermi_level_with_spin_orbit_per_eV_per_atom": 0.63, "dimensions_of_bonding": 3, "is_polar": false, "nearest_neighbours_Å": {"Ir–As": 2.48, "Th–As": 3.06}, "neighbours": {"Th": "6 As (3 at 3.06 and 3 at 3.14 Å), 3 Ir at 3.14 Å and 1 Th at 3.87 Å [ThAs₆ octahedron, angles 86 to 92°]", "Ir": "3 As at 2.48 Å and 6 Th at 3.14 Å [IrAs₃ trigonal plane]", "As1": "6 Th at 3.06 Å", "As2": "3 Ir at 2.48 Å and 6 Th at 3.14 Å"}, "lowest_mixture_of_other_formulas": [{"formula": "ThIrAs", "space_group": "P6_3/mmc", "share_of_atoms": 0.6, "formation_energy_eV_per_atom": -1.209, "structure_is_from": "OQMD"}, {"formula": "ThAs", "space_group": "Fm-3m", "share_of_atoms": 0.4, "formation_energy_eV_per_atom": -1.603, "structure_is_from": "the Materials Project"}], "energy_above_that_mixture_meV_per_atom": -10}, "notes_on_the_results": {"notes": ["Through its 6 As, Th shares a face with 1 Th, edges with 9 Th and 3 Ir, and corners with 9 Th (Th–As–Th 134 to 180°) and 3 Ir. Through its 3 As, Ir shares edges with 6 Th, and corners with 6 Th and 6 Ir (Ir–As–Ir 120°).", "The relaxed crystal is itself among the listed phases, one from Alexandria.", "No lower state came from starting with parallel or opposed spins."]}, "run_times": {"relaxation_and_ground_state": ["The learned potential PET-MAD, first guess at the structure, which DFT may not use (10 atoms): 12 s on 4 vCPUs (AMD EPYC).", "Our DFT code, r²SCAN single point, 9 runs (10 atoms): from 9 s (192 k-points, light settings) to 35 s (192 k-points, spin-polarised, light settings) on 4 vCPUs (Intel Xeon), summing to 3.5 min.", "Our DFT code, r²SCAN single point, 2 runs (20 atoms, 96 k-points, spin-polarised, light settings): 32 s each on 16 vCPUs (Intel Xeon).", "Our DFT code, r²SCAN relaxation (10 atoms, 243 k-points, 5 steps): 11 s on 16 vCPUs (Intel Xeon).", "Our DFT code, r²SCAN single point with band energies (10 atoms, 243 k-points, bands at 101 k-points): 6 s on 16 vCPUs (AMD EPYC).", "Our DFT code, r²SCAN single point with density of states (10 atoms, 98 k-points, 784-point k-mesh for the density of states): 15 s on 4 vCPUs (Intel Xeon).", "Our DFT code, r²SCAN+SOC single point with density of states (10 atoms, 98 k-points, 784-point k-mesh for the density of states): 13 s on 16 vCPUs (AMD EPYC).", "Together these used 41 vCPU-minutes."]}}